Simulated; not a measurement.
{"formula": "BaYCuTe3", "space_group": "Cmcm", "property": "point defect", "of": {"defect": "Zr on Y's site"}, "method": {"name": "r²SCAN+rVV10 supercell at one k-point, searched from several starting structures in PBEsol, corrected for its size, and set against HSE06's band edges", "program": "VASP 6.6.1, with our DFT code for the band edges and the permittivity, and pydefect 0.10.1 for the correction"}, "notes": ["Charges from +1 to −1 were calculated, in a supercell of 48 atoms whose images lie 9.9 Å apart. There, at one mean-value k-point, away from Γ, VASP relaxed eleven defect structures with PBEsol, and then, with r²SCAN+rVV10, the best at each charge that the defect held. A relaxation stops, often at its first step in the second functional, once it is predicted to gain under 4 meV more in the first or 8 meV in the second, and that gain is counted. One that runs out of steps may have up to 50 meV left. The size correction (after Kumagai and Oba) uses a static permittivity of 13.5 to 17.6 by axis.", "Where Zr has a partly filled d or f shell, its levels are less sure, since r²SCAN misplaces such a shell.", "Only the nearest neighbours are listed, so longer bonds may be left out.", "The remaining notes are on the crystal's structure and ground state.", "r²SCAN+rVV10 puts Cu's and Ag's filled d levels too high, so such a compound's gap is typically 0.6 to 1.1 eV too narrow, and can close.", "With spin–orbit coupling a gap in r²SCAN+rVV10 is usually too narrow, so it needn't be nearer the real one than the gap without."], "caution": "Some of these results are doubtful; see the notes after them.", "structure": {"cell": {"a": 4.41, "b": 14.79, "c": 11.355}, "sites": [["Ba", "4c", 0, 0.2507, 0.25], ["Y", "4a", 0, 0, 0], ["Cu", "4c", 0, 0.5334, 0.25], ["Te", "4c", 0, 0.9306, 0.25], ["Te", "8f", 0, 0.3625, 0.5613]], "relaxed_in": "r²SCAN+rVV10", "starting_structure": "a measured one from the Crystallography Open Database"}, "values": {"host_band_gap_eV": 1.16, "stable_charges": [1, 0], "further_charges_may_be_stable": true, "transition_levels": [{"charges": "+1/0", "above_valence_band_eV": 0.81, "below_conduction_band_eV": 0.35, "kind": "electron localised at the defect"}], "formation_energy_with_fermi_level_at_valence_band_top_eV": {"+1": -0.29, "0": 0.53, "-1": 2.07}, "formation_energy_with_fermi_level_in_mid_gap_eV": 0.3, "growth_for_these_energies": {"favours_the_defect": "most", "chemical_potentials_from_elements_at_0_K_eV": {"Zr": -1.97, "Y": -3.45}, "in_equilibrium_with": ["elemental Cu", "solid BaZrTe₃ from Alexandria"]}, "unpaired_electrons": {"+1": 0, "0": 1}, "capture_of_a_carrier": {"charge_before": 0, "captures": "hole", "zero_phonon_line_eV": 0.81, "relaxation_energy_eV": 0.18, "mean_phonon_energy_meV": null, "huang_rhys_factor": null, "classical_barrier_to_nonradiative_capture_eV": null, "emission_peak_if_radiative_eV": 0.64, "emission_width_at_300_K_eV": 0.22}}, "ground_state": {"method": "r²SCAN+rVV10", "program": "our DFT code", "energy_above_hull_meV_per_atom": 0, "magnetic_order": "none"}, "notes_on_the_results": {"notes": ["Aligned by the mean electrostatic potential, HSE06's valence-band top lies 0.36 eV below r²SCAN+rVV10's, and its conduction-band bottom 0.06 eV above r²SCAN+rVV10's, whose gap is 0.74 eV with the supercell's settings. These values leave out spin–orbit coupling, which narrows the ground state's gap by 0.19 eV. Unless it is said below, a deep level stays put while those edges move, so its depth changes by that edge's shift.", "At the level (+1/0) the electron is localised on a single Zr (one with 6 Te neighbours). Its energy is taken from the orbital that it fills, in the distorted cell with that orbital empty, since r²SCAN would spread it out, and moves with the conduction-band bottom from r²SCAN to HSE06. It isn't known whether the defect can turn negative, since no starting structure put a second electron into the first one's distortion.", "At a charge of +1, it has 6 Te at 2.92 to 2.96 Å and 4 Cu at 3.58 to 3.62 Å, where Y had 6 Te at 3.02 to 3.08 Å and 4 Cu at 3.63 Å. At a charge of 0 the defect has the localised electron. 62% of its orbital is on one Zr. The Zr's 6 bonds to Te, of 2.92 to 2.96 Å, lengthen by between 0.01 and 0.05 Å.", "At a charge of 0 the defect can capture a hole from the valence-band top, which frees 0.81 eV. The atoms then move, by 2.0 amu^½ Å in mass-weighted distance, and give 0.18 eV to phonons, so the emission peaks at 0.64 eV. Of that relaxation, 0.10 eV is the correction for the cell's size, mostly for the ions' polarisation beyond it. The motion and its forces are only those within the cell. They relax too little within the cell for the phonons' energy to be told from noise, but by a classical estimate the band is 0.22 eV wide at half its height at 300 K. As it came, that energy is 16 meV, for a Huang–Rhys factor of 11.2, which is only for information. The two states' parabolas cross 0.57 eV up, which is the classical barrier to capture without light. Any error in HSE06's gap passes into these energies. With so little relaxation the barrier can't be told from noise either. In our tests in GaN, this method's emission peaks were 0.15 to 0.9 eV too low.", "With the Fermi level less than 0.29 eV above the valence-band top its energy is below zero, so it would form until it had pushed the Fermi level back."], "on_the_method": {"known_error": "Twenty donors' levels were 0.15 eV from measured ones on average, but the seven deeper than 0.1 eV were 0.4 off and the worst 1.4; formation energies were 0.5 eV off for Schottky and Frenkel pairs, nearly all in halides, and a like calculation of neutral oxygen vacancies was 0.8 eV off."}}, "run_times": {"this_property": ["Our DFT code, r²SCAN single point, 2 runs (12 atoms): 10 s (24 k-points) and 18 s (120 k-points) on 4 vCPUs (AMD EPYC).", "Our DFT code, r²SCAN single point with band energies (12 atoms, 80 k-points, bands at 82 k-points): 15 s on 16 vCPUs (AMD EPYC).", "Our DFT code, r²SCAN single point with band energies (12 atoms, 80 k-points, bands at 17 k-points): 11 s on 4 vCPUs (AMD EPYC).", "Our DFT code, HSE06 single point with band energies (12 atoms, 48 k-points, bands at 1 k-point): 3.0 min on 16 vCPUs (AMD EPYC).", "Our DFT code, HSE06 single point (12 atoms, 48 k-points): 2.6 min on 16 vCPUs (AMD EPYC).", "Our DFT code, r²SCAN single point with band energies (12 atoms, 81 k-points, bands at 4 k-points): 20 s on 4 vCPUs (AMD EPYC).", "Our DFT code, r²SCAN DFPT Γ-point phonons, permittivity and Born charges with their ground state (12 atoms, 80 k-points, 605-point k-mesh for the density and further k-points of its own for the field's response): 2.7 min on 16 vCPUs (AMD EPYC).", "pydefect, finite-size charge corrections, 15 runs: 2 to 5 s each on 4 vCPUs (AMD EPYC), summing to 51 s.", "Its runs, timed or not, include those on the perfect crystal, and any on an element, but not those behind its hull of competing phases."]}}